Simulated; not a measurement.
{"material": "amorphous SiO₂/largely crystalline HfO₂ with an oxide layer of 50% Pa and 50% Ta, at 3.6×10¹⁴ cations/cm²", "family": "thinner and thicker dipole layers between amorphous silica and largely crystalline hafnia", "design": {"dopant": "Ta", "codopant": "Pa", "share": 50, "cations": 4}, "added_cations_1e14_per_cm2": {"Pa": 1.81, "Ta": 1.81}, "method": "Learned potentials made this structure. NEP89 quenched the two films, and PET-MAD relaxed them, and then, with every mass set to 25 u, melted the middle of the stack at 5000 K, held it at 3200 K for 4.5 ps, cooled it to 1400 K in 9 ps and then to 100 K, and relaxed it. r²SCAN at 500 eV (PAW, Γ point, dipole correction) then relaxed it for up to 12 steps, towards 0.12 eV/Å. Atoms tagged 0 stayed where the potentials put them, and those tagged 2 moved as one body. The undoped stacks' and crystalline oxides' values were calculated beforehand in the DFT code, with the same PAW files. A threshold shift is the vacuum step of a blank, which is the same stack with a layer of HfO₂, less this stack's. The blank's layer has as many cations as this one. What HSE06 adds to the blank is taken from a blank with eight. No cell was tested for whether bonds still join the silica to the hafnia.", "check_against_measurements": "At this dose the method failed its check. With La, Al and Y, mean shifts from the blank were 0.165 V off, where predicting no shift gives 0.166, though the three came out in the measured order. From the stack with no layer, which wasn't the check's zero, they were 0.05 V off. The measured values were interpolated or scaled from other doses, and the other elements and quantities are unchecked at this one. No measured shift was compared for Pa. Measured with Ta alone, in other stacks: about +0.1 V from a cap of unknown dose (Sato et al., VLSI Symposium 2008).", "limits": "There is no silicon channel, gate metal or fixed charge, and the layer was put at the interface by hand. The potentials have no explicit long-range electrostatics. PET-MAD's energies favour large dipoles more than r²SCAN's do, so it probably exaggerates differences between layers. The slab's free faces can set its gap. The melt's height is fixed by an assumed volume for each oxide, which the added thickness mostly repeats.", "note": "This is one small glass. Its step scatters from glass to glass by 0.6 to 1.2 V, depending on the layer, so only the mean of many is a prediction. A state's shares are as the DFT code divides it among the atoms, and another division would give other shares.", "zero_of_the_shifts": "The blank only adds HfO₂ to HfO₂, which should shift nothing, yet its vacuum step lies 0.21 ± 0.05 V from that of the stack with no layer, for an unknown cause. So the zero of these shifts is unsure by about that much, and those from the blank were mostly more negative than the measured ones.", "threshold_shift_of_all_cells_V": {"mean": -0.216, "standard_error": 0.064, "cells": 125, "mean_from_the_stack_with_no_layer": -0.003}, "r2SCAN": {"vacuum_step_hafnia_less_silica_eV": -1.841, "slab_gap_eV": 2.981, "highest_filled_state_shares": {"Si": 0.02, "O": 0.95, "Hf": 0.02, "Pa": 0.0, "Ta": 0.01}, "lowest_empty_state_shares": {"Si": 0.0, "O": 0.08, "Hf": 0.01, "Pa": 0.91, "Ta": 0.0}, "threshold_shift_V": 0.282, "largest_force_left_eV_per_angstrom": 0.499, "dopants": {"Pa": {"effective_coordination_number": 5.42, "oxygen_bond_angstrom": 2.182, "share_of_its_oxygens_on_Si": 0.25, "share_of_its_oxygens_on_Hf": 0.75}, "Ta": {"effective_coordination_number": 4.25, "oxygen_bond_angstrom": 1.863, "share_of_its_oxygens_on_Si": 0.38, "share_of_its_oxygens_on_Hf": 0.5}}, "Si_O_Si_bridges": 41, "oxygens_on_one_Si": 14, "O_O_bonds": 0}, "structure_from_the_learned_potentials": {"cell_angstrom": [10.5, 10.5, 28.0], "elements": "Si O Si O Si O Si Si O O O Si O Si O O O Si O O O O Si O Si O O O O Si O O O O O O Si Si Si Si Si O O O O O Si O O O O O O O O O Si O O O Si Si O O O Si O Si O O Si Si O O Hf Hf O O Hf O Hf O O O O Hf Hf O Hf O Hf O O Hf O O O O O Hf O Hf O O O O Hf O O O O Hf O O Hf O O Hf Hf O O Hf O Hf Hf O Hf O O O Hf O O O Hf O O O O O O Hf Hf O O Pa Ta O O O O O O O Ta O O Pa", "tags": "01010000111111011111110110011001001011101000011110000010000101001101001012122112212112211222111221112121111122121111221112221212122122122212122211111111111111", "positions_angstrom": [[3.743, 9.258, 7.145], [4.234, 3.927, 10.498], [0.996, 9.025, 6.304], [3.449, 1.356, 10.364], [5.669, 6.847, 7.311], [3.729, 0.395, 7.359], [1.188, 6.043, 5.984], [9.689, 3.949, 5.753], [6.859, 10.144, 11.811], [6.789, 5.789, 16.041], [5.919, 1.929, 10.851], [8.728, 1.323, 9.202], [1.393, 7.503, 10.077], [10.361, 3.246, 10.61], [6.398, 7.084, 8.736], [2.345, 8.259, 12.422], [0.192, 1.788, 14.783], [6.891, 5.748, 12.365], [0.2, 4.617, 9.822], [8.927, 0.155, 10.287], [5.427, 5.04, 12.549], [10.444, 3.523, 12.231], [3.985, 4.706, 6.106], [8.933, 2.703, 10.053], [1.929, 1.015, 10.779], [5.349, 4.508, 5.18], [6.988, 3.467, 7.014], [3.043, 3.833, 12.842], [8.058, 9.058, 14.822], [10.188, 5.199, 8.418], [9.614, 4.097, 7.38], [7.989, 4.722, 13.037], [8.946, 6.193, 8.703], [3.477, 3.138, 6.344], [3.214, 6.088, 11.487], [4.702, 2.614, 8.426], [3.971, 4.713, 11.871], [8.251, 9.522, 11.223], [4.599, 2.433, 10.032], [4.295, 1.884, 7.041], [4.357, 1.518, 14.456], [2.595, 9.152, 5.996], [4.532, 5.652, 7.356], [8.241, 4.316, 5.047], [0.747, 9.041, 7.914], [0.99, 2.186, 10.16], [1.839, 6.952, 11.531], [8.098, 8.255, 10.247], [9.244, 9.09, 12.423], [8.18, 1.117, 6.009], [0.695, 7.567, 5.637], [9.844, 1.242, 8.019], [0.072, 10.287, 5.815], [0.232, 5.026, 5.167], [1.589, 10.085, 10.14], [2.716, 5.594, 5.58], [6.854, 4.629, 5.862], [5.634, 1.477, 6.229], [7.288, 1.22, 8.42], [1.671, 1.08, 12.36], [9.772, 1.103, 6.367], [6.2, 1.08, 12.218], [5.046, 8.304, 6.808], [3.22, 8.6, 8.538], [7.325, 5.84, 10.812], [7.737, 6.829, 9.601], [6.85, 6.189, 6.372], [1.733, 8.807, 9.183], [0.929, 5.877, 7.595], [10.278, 2.436, 5.569], [9.356, 8.651, 13.981], [7.044, 1.832, 6.924], [4.962, 1.697, 18.939], [3.037, 3.052, 20.94], [5.542, 0.279, 17.373], [1.788, 6.544, 22.526], [5.891, 4.798, 22.95], [4.752, 0.913, 12.985], [2.118, 10.09, 18.797], [0.641, 4.794, 22.953], [1.788, 3.046, 22.526], [3.796, 10.019, 17.97], [8.286, 3.045, 20.94], [4.846, 7.984, 14.46], [0.165, 9.431, 14.574], [9.7, 8.294, 21.422], [7.038, 3.046, 22.527], [6.942, 7.089, 13.225], [3.571, 3.11, 18.726], [0.644, 8.294, 22.946], [4.45, 8.298, 21.422], [5.565, 10.048, 21.137], [4.599, 4.772, 19.297], [1.483, 2.76, 13.456], [1.945, 1.769, 18.916], [0.643, 1.296, 22.949], [8.285, 6.549, 20.94], [9.575, 1.525, 19.366], [0.647, 6.184, 12.263], [9.98, 5.274, 13.605], [3.084, 4.8, 22.898], [7.768, 2.345, 18.565], [0.314, 6.542, 21.137], [2.183, 6.901, 15.047], [6.457, 8.948, 16.93], [1.05, 4.448, 14.712], [7.518, 8.737, 18.767], [2.759, 9.746, 15.074], [0.316, 3.046, 21.136], [3.035, 10.045, 20.938], [7.134, 4.356, 18.348], [9.701, 4.794, 21.423], [9.899, 4.903, 19.35], [1.82, 4.477, 18.402], [0.334, 3.06, 18.891], [1.806, 8.127, 18.772], [8.335, 1.3, 22.898], [1.787, 10.044, 22.523], [6.678, 7.683, 15.164], [7.833, 6.879, 17.992], [7.262, 0.304, 18.549], [9.701, 1.297, 21.422], [5.893, 1.296, 22.952], [7.037, 6.547, 22.525], [8.68, 5.19, 17.196], [3.085, 8.296, 22.897], [5.807, 6.062, 18.221], [3.085, 1.298, 22.891], [0.053, 6.123, 17.068], [8.332, 4.797, 22.895], [4.45, 4.798, 21.423], [9.362, 3.181, 17.54], [8.336, 8.297, 22.898], [8.285, 10.048, 20.941], [0.392, 6.798, 18.89], [5.564, 3.047, 21.138], [3.036, 6.547, 20.94], [5.894, 8.299, 22.949], [6.934, 2.145, 16.684], [0.312, 10.045, 21.136], [9.584, 8.256, 19.293], [4.453, 1.296, 21.421], [7.039, 10.047, 22.527], [5.564, 6.548, 21.135], [4.149, 6.19, 17.023], [7.088, 3.334, 14.813], [3.069, 8.219, 14.158], [9.547, 7.059, 14.267], [0.96, 0.067, 17.154], [8.9, 4.342, 15.314], [5.05, 3.004, 14.57], [3.533, 3.45, 16.776], [5.039, 0.565, 15.526], [5.784, 7.914, 19.227], [1.148, 0.315, 15.354], [2.739, 1.679, 14.755], [7.197, 1.873, 13.247], [2.465, 5.182, 16.339]]}, "structure_after_r2SCAN": {"cell_angstrom": [10.5, 10.5, 28.0], "elements": "Si O Si O Si O Si Si O O O Si O Si O O O Si O O O O Si O Si O O O O Si O O O O O O Si Si Si Si Si O O O O O Si O O O O O O O O O Si O O O Si Si O O O Si O Si O O Si Si O O Hf Hf O O Hf O Hf O O O O Hf Hf O Hf O Hf O O Hf O O O O O Hf O Hf O O O O Hf O O O O Hf O O Hf O O Hf Hf O O Hf O Hf Hf O Hf O O O Hf O O O Hf O O O O O O Hf Hf O O Pa Ta O O O O O O O Ta O O Pa", "tags": "01010000111111011111110110011001001011101000011110000010000101001101001012122112212112211222111221112121111122121111221112221212122122122212122211111111111111", "positions_angstrom": [[3.743, 9.258, 7.145], [4.375, 3.84, 10.563], [0.996, 9.025, 6.304], [3.506, 1.307, 10.352], [5.669, 6.847, 7.311], [3.729, 0.395, 7.359], [1.188, 6.043, 5.984], [9.689, 3.949, 5.753], [7.011, 10.144, 11.895], [6.402, 5.373, 15.849], [5.994, 1.819, 10.821], [8.73, 1.301, 9.195], [1.423, 7.51, 10.126], [10.399, 3.231, 10.586], [6.398, 7.084, 8.736], [2.707, 8.189, 12.354], [0.313, 1.585, 14.755], [6.914, 5.747, 12.336], [0.192, 4.624, 9.829], [8.964, 0.099, 10.229], [5.429, 5.086, 12.606], [10.496, 3.511, 12.215], [3.985, 4.706, 6.106], [8.968, 2.656, 10.082], [1.972, 1.004, 10.722], [5.349, 4.508, 5.18], [6.988, 3.467, 7.014], [3.099, 3.713, 12.86], [8.255, 9.164, 14.727], [10.188, 5.199, 8.418], [9.614, 4.097, 7.38], [8.012, 4.719, 13.034], [8.946, 6.193, 8.703], [3.477, 3.138, 6.344], [3.161, 5.906, 11.406], [4.702, 2.614, 8.426], [4.009, 4.63, 11.898], [8.328, 9.483, 11.203], [4.676, 2.364, 10.029], [4.295, 1.884, 7.041], [4.423, 1.438, 14.409], [2.595, 9.152, 5.996], [4.532, 5.652, 7.356], [8.241, 4.316, 5.047], [0.747, 9.041, 7.914], [1.066, 2.22, 10.131], [1.94, 6.954, 11.559], [8.088, 8.207, 10.268], [9.414, 9.038, 12.319], [8.18, 1.117, 6.009], [0.695, 7.567, 5.637], [9.844, 1.242, 8.019], [0.072, 10.287, 5.815], [0.232, 5.026, 5.167], [1.586, 10.093, 10.094], [2.716, 5.594, 5.58], [6.854, 4.629, 5.862], [5.634, 1.477, 6.229], [7.288, 1.22, 8.42], [1.675, 1.026, 12.298], [9.772, 1.103, 6.367], [6.296, 1.063, 12.234], [5.046, 8.304, 6.808], [3.22, 8.6, 8.538], [7.311, 5.768, 10.774], [7.727, 6.799, 9.596], [6.85, 6.189, 6.372], [1.733, 8.788, 9.182], [0.929, 5.877, 7.595], [10.278, 2.436, 5.569], [9.494, 8.625, 13.873], [7.044, 1.832, 6.924], [5.169, 1.596, 18.876], [3.18, 2.934, 20.863], [5.762, 0.209, 17.297], [1.931, 6.426, 22.449], [6.034, 4.68, 22.873], [4.837, 0.799, 12.966], [2.368, 10.007, 18.722], [0.784, 4.676, 22.876], [1.932, 2.928, 22.449], [4.078, 9.852, 17.987], [8.429, 2.927, 20.863], [5.211, 7.963, 14.586], [0.376, 9.233, 14.462], [9.843, 8.176, 21.345], [7.181, 2.928, 22.45], [7.068, 7.112, 13.131], [3.757, 2.996, 18.631], [0.787, 8.177, 22.87], [4.594, 8.18, 21.345], [5.708, 9.93, 21.06], [4.839, 4.618, 19.185], [1.502, 2.653, 13.437], [2.157, 1.637, 18.844], [0.786, 1.178, 22.872], [8.428, 6.431, 20.863], [9.771, 1.409, 19.296], [0.718, 6.297, 12.377], [10.016, 5.228, 13.562], [3.227, 4.682, 22.821], [8.0, 2.199, 18.429], [0.457, 6.424, 21.06], [2.636, 6.611, 14.757], [6.636, 8.933, 16.749], [1.056, 4.346, 14.671], [7.844, 8.508, 18.332], [2.922, 9.54, 15.025], [0.459, 2.928, 21.059], [3.178, 9.927, 20.862], [7.458, 4.336, 18.212], [9.844, 4.676, 21.346], [10.074, 4.786, 19.232], [2.034, 4.395, 18.493], [0.554, 2.908, 18.85], [2.061, 8.08, 18.899], [8.478, 1.182, 22.821], [1.93, 9.926, 22.446], [7.126, 7.608, 15.143], [8.129, 6.896, 17.007], [7.544, 0.143, 18.408], [9.844, 1.179, 21.345], [6.036, 1.178, 22.875], [7.18, 6.429, 22.448], [9.129, 5.09, 17.221], [3.228, 8.178, 22.82], [5.908, 5.743, 17.881], [3.228, 1.18, 22.814], [0.5, 6.027, 17.05], [8.475, 4.679, 22.818], [4.594, 4.68, 21.346], [9.646, 3.018, 17.435], [8.479, 8.179, 22.821], [8.428, 9.93, 20.864], [0.848, 6.605, 18.946], [5.708, 2.929, 21.061], [3.179, 6.429, 20.863], [6.037, 8.181, 22.872], [7.054, 2.104, 16.648], [0.455, 9.927, 21.059], [9.769, 7.89, 19.115], [4.596, 1.178, 21.344], [7.182, 9.929, 22.45], [5.707, 6.43, 21.058], [4.032, 6.074, 17.067], [7.002, 3.478, 14.823], [3.473, 8.086, 14.09], [9.447, 7.028, 14.259], [1.152, -0.131, 17.1], [8.975, 4.446, 15.33], [5.03, 2.948, 14.541], [3.567, 3.305, 16.708], [5.087, 0.551, 15.534], [6.329, 7.437, 18.892], [1.322, 0.124, 15.292], [2.801, 1.521, 14.671], [7.173, 1.981, 13.272], [2.489, 5.065, 16.238]]}, "run_times": ["melt and quench of 2 cells with the learned potential PET-MAD, 64 runs (158 atoms): 1,996 to 6,061 s each on 4 vCPUs (AMD EPYC, Intel Xeon).", "r²SCAN relaxation, 128 runs (158 atoms): 222 to 3,724 s each on 16 vCPUs (AMD EPYC, Intel Xeon).", "HSE06 single point, 4 runs (158 atoms): 370 to 707 s each on 16 vCPUs (AMD EPYC, Intel Xeon)."]}